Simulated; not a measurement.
{"formula": "Sc5Ni4Si6", "space_group": "Immm", "property": "Bader charges", "method": {"name": "r²SCAN, with Bader's analysis of the density", "program": "our DFT code", "known_error": "In our tests on over 100 crystals, our DFT code's and VASP's mean charges of an element differed by 0.01 e in the median, and by about 0.3 e at most, in perchlorates, where our DFT code's match a calculation with all the electrons."}, "notes": ["Sites are numbered by element in the order of the structure's list, and are given only where an element's atoms differ by 0.05 e or more.", "A Bader charge is not an oxidation state: in a salt it's usually smaller, and in an alloy it also counts how the atoms share the space.", "Our own script averages the atoms' charges, and gives any maximum of the density on a bond between two like atoms of a non-metal or metalloid to those atoms.", "Electrons between the atoms, as in an electride, count as an atom's unless the density has a maximum there."], "structure": {"cell": {"a": 3.896, "b": 8.999, "c": 13.028}, "sites": [["Sc", "2a", 0, 0, 0], ["Sc", "4h", 0, 0.1735, 0.5], ["Sc", "4i", 0, 0, 0.2738], ["Ni", "8l", 0, 0.2677, 0.1721], ["Si", "4j", 0.5, 0, 0.4091], ["Si", "8l", 0, 0.366, 0.345]], "relaxed_in": "r²SCAN", "starting_structure": "a calculated one, made by putting other elements into a structure from the Materials Project or the Crystallography Open Database and relaxing it with the learned potential PET-OMat"}, "values": {"mean_charges_e": {"Sc": 1.54, "Ni": -0.7, "Si": -0.82}, "charges_of_unlike_sites_e": {"Sc1": 1.59, "Sc2": 1.52, "Sc3": 1.54, "Si1": -1.06, "Si2": -0.7}, "mean_basin_volumes_Å3": {"Sc": 10.9, "Ni": 15.2, "Si": 18.8}}, "ground_state": {"method": "r²SCAN", "program": "our DFT code", "energy_above_hull_meV_per_atom": 5, "magnetic_order": "none"}, "run_times": {"this_property": ["Our DFT code, r²SCAN single point with Bader charges (15 atoms, 432 k-points): 20 s on 16 vCPUs (AMD EPYC)."]}}